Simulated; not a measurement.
{"material": "amorphous SiO₂/largely crystalline HfO₂ with an oxide layer of 75% Ti and 25% Mo", "family": "dipole layers between amorphous silica and largely crystalline hafnia", "design": {"dopant": "Ti", "codopant": "Mo", "share": 25}, "added_cations_1e14_per_cm2": {"Mo": 1.81, "Ti": 5.44}, "method": "Learned potentials made this structure. NEP89 quenched the two films, and PET-MAD relaxed them, and then, with every mass set to 25 u, melted the middle of the stack at 5000 K, held it at 3200 K for 4.5 ps, cooled it to 1400 K in 9 ps and then to 100 K, and relaxed it. r²SCAN at 500 eV (PAW, Γ point, dipole correction) then relaxed it for up to 12 steps, towards 0.12 eV/Å. Atoms tagged 0 stayed where the potentials put them, and those tagged 2 moved as one body. The undoped stacks' and crystalline oxides' values were calculated beforehand in the DFT code, with the same PAW files. A threshold shift is the vacuum step of a blank, which is the same stack with a layer of HfO₂, less this stack's.", "check_against_measurements": "This method missed its check: for six elements, differences between mean shifts were 0.32 V off, where 0.25 was allowed and predicting no change gives 0.44. That supports a large change's direction, and not its size. The other quantities are unchecked. No measured shift was compared for Mo. Measured with Ti alone, in other stacks: about +0.25 V for 1 nm of its oxide (Maeng et al., Applied Physics Letters 96, 082905, 2010).", "limits": "There is no silicon channel, gate metal or fixed charge, and the layer was put at the interface by hand. The potentials have no explicit long-range electrostatics. PET-MAD's energies favour large dipoles more than r²SCAN's do, so it probably exaggerates differences between layers. The slab's free faces can set its gap. The melt's height is fixed by an assumed volume for each oxide, which the added thickness mostly repeats.", "note": "This is one small glass. Its step scatters from glass to glass by 0.6 to 1.2 V, depending on the layer, so only the mean of many is a prediction. A state's shares are as the DFT code divides it among the atoms, and another division would give other shares.", "zero_of_the_shifts": "The blank only adds HfO₂ to HfO₂, which should shift nothing, yet its vacuum step lies 0.26 ± 0.05 V from that of the stack with no layer, for an unknown cause. So the zero of these shifts is unsure by about that much, and those from the blank were mostly more negative than the measured ones. This layer's mean shift is negative from the blank and positive from the stack with no layer, so the calculation doesn't show which way it moves a threshold.", "threshold_shift_of_all_cells_V": {"mean": -0.128, "standard_error": 0.061, "cells": 125, "mean_from_the_stack_with_no_layer": 0.131}, "r2SCAN": {"vacuum_step_hafnia_less_silica_eV": -0.124, "slab_gap_eV": 2.107, "highest_filled_state_shares": {"O": 0.94, "Si": 0.0, "Hf": 0.05, "Ti": 0.0, "Mo": 0.0}, "lowest_empty_state_shares": {"O": 0.2, "Si": 0.02, "Hf": 0.0, "Ti": 0.77, "Mo": 0.01}, "threshold_shift_V": -1.579, "largest_force_left_eV_per_angstrom": 0.105, "dopants": {"Mo": {"effective_coordination_number": 4.16, "oxygen_bond_angstrom": 1.835, "share_of_its_oxygens_on_Si": 0.09, "share_of_its_oxygens_on_Hf": 0.64}, "Ti": {"effective_coordination_number": 3.93, "oxygen_bond_angstrom": 1.853, "share_of_its_oxygens_on_Si": 0.23, "share_of_its_oxygens_on_Hf": 0.64}}, "Si_O_Si_bridges": 43, "oxygens_on_one_Si": 10, "O_O_bonds": 0}, "structure_from_the_learned_potentials": {"cell_angstrom": [10.5, 10.5, 29.0], "elements": "O O O O O Si Si Si Si O Si Si O O O O O O O O Si Si O O Si Si O O O O Si O O Si Si O O Si O O Si Si Si Si O Si O O O O O O Si Si O O O Si O O O O O Si O O O O O Si O O Hf O Hf Hf Hf Hf O O O O O O O O O O O Hf O O O O O O O O O O O O O O Hf Hf Hf O O O O O Hf Hf Hf O O O O O Hf Hf Hf Hf Hf Hf O Hf O Hf Hf O O O O O Hf Hf O O Hf O O O O O Ti Ti O O Ti O Ti O O O O O O O O O Mo Mo O O Ti O Ti O", "tags": "01101001111001001110010101100011110000111111101110000111000000000011100122111121112121122122212112121221121221212121121212212222112211112122211211111111111111111111111111", "positions_angstrom": [[1.5, 6.109, 8.438], [9.294, 7.779, 15.356], [1.649, 10.017, 12.468], [9.453, 1.032, 5.111], [3.07, 7.266, 12.262], [4.208, 8.184, 6.116], [9.647, 2.476, 5.906], [9.4, 6.331, 11.51], [3.938, 7.718, 10.973], [3.663, 9.208, 10.335], [7.41, 4.381, 9.362], [3.072, 6.487, 8.304], [7.533, 4.379, 7.807], [9.594, 4.794, 12.012], [8.498, 3.562, 5.492], [2.8, 2.696, 7.43], [2.236, 1.632, 9.704], [0.995, 3.844, 10.442], [5.551, 7.741, 11.295], [9.347, 2.106, 7.469], [7.524, 4.675, 6.221], [9.976, 3.603, 10.961], [7.769, 8.031, 7.55], [3.666, 3.819, 10.494], [6.704, 9.218, 7.58], [0.265, 7.104, 8.822], [7.921, 6.811, 11.963], [3.265, 4.152, 5.346], [8.193, 6.123, 5.836], [9.105, 8.671, 5.31], [2.32, 2.937, 10.673], [5.446, 2.775, 12.272], [9.01, 0.647, 9.615], [6.06, 1.208, 12.281], [9.963, 10.041, 5.622], [0.976, 9.902, 5.103], [5.645, 8.907, 6.394], [2.952, 1.328, 8.295], [7.632, 1.142, 11.937], [2.442, 2.362, 12.162], [6.528, 6.476, 11.197], [3.048, 4.763, 16.894], [9.02, 0.825, 11.21], [5.168, 3.864, 11.088], [9.751, 6.404, 9.922], [2.338, 2.895, 5.873], [9.976, 2.096, 11.554], [3.682, 6.645, 9.788], [7.062, 5.919, 9.766], [3.351, 7.867, 7.469], [0.69, 3.065, 5.741], [9.98, 10.101, 7.244], [4.397, 5.188, 5.984], [4.852, 10.168, 9.734], [5.935, 9.208, 9.016], [6.09, 2.843, 16.022], [5.934, 4.643, 5.781], [2.359, 10.478, 5.718], [3.961, 5.355, 7.552], [3.424, 9.337, 5.296], [2.252, 0.192, 7.35], [2.692, 1.472, 5.123], [4.458, 0.77, 8.558], [8.807, 7.499, 6.443], [10.143, 7.243, 7.306], [4.354, 6.725, 5.369], [0.769, 8.389, 9.74], [8.786, 3.714, 9.887], [6.18, 3.47, 9.886], [9.003, 0.622, 8.026], [7.481, 0.161, 7.596], [0.828, 3.091, 16.448], [3.95, 4.993, 23.468], [5.1, 3.242, 23.893], [3.979, 8.566, 19.968], [8.227, 1.216, 19.675], [4.724, 2.737, 14.51], [2.772, 5.962, 13.872], [10.35, 3.252, 23.897], [1.388, 1.538, 18.357], [7.012, 6.637, 20.347], [3.921, 3.438, 19.806], [2.658, 3.25, 23.844], [2.001, 4.698, 18.148], [5.421, 4.994, 22.079], [4.063, 10.487, 20.101], [1.414, 3.309, 20.259], [5.42, 8.495, 22.077], [10.347, 10.251, 23.892], [2.459, 1.525, 16.676], [7.905, 10.249, 23.842], [7.947, 8.499, 21.885], [5.421, 1.497, 22.074], [6.862, 10.298, 20.291], [2.655, 10.247, 23.84], [1.344, 10.224, 20.318], [2.525, 8.536, 18.606], [2.699, 1.502, 21.885], [2.324, 9.98, 16.329], [2.698, 8.501, 21.88], [3.342, 3.374, 16.087], [5.097, 10.246, 23.89], [5.095, 6.744, 23.892], [10.065, 5.479, 15.714], [9.377, 6.783, 17.247], [1.286, 10.252, 22.367], [2.858, 1.525, 19.803], [7.948, 4.998, 21.887], [10.346, 6.748, 23.893], [3.984, 6.383, 19.91], [7.903, 6.752, 23.843], [9.212, 9.944, 19.346], [6.539, 3.246, 22.367], [0.225, 3.304, 18.581], [1.289, 3.252, 22.369], [3.962, 1.696, 17.94], [1.062, 5.025, 13.808], [7.95, 1.501, 21.886], [9.358, 7.354, 19.335], [7.907, 3.249, 23.844], [8.033, 4.898, 19.779], [3.948, 8.495, 23.465], [9.198, 8.498, 23.47], [0.56, 8.538, 19.491], [6.535, 6.745, 22.368], [9.201, 4.998, 23.471], [2.654, 6.75, 23.836], [3.953, 1.495, 23.468], [9.528, 4.981, 18.28], [5.452, 3.306, 18.499], [6.536, 10.247, 22.367], [0.17, 8.501, 22.08], [1.379, 6.71, 20.268], [6.655, 3.372, 20.193], [7.51, 7.532, 17.628], [7.811, 0.478, 15.764], [9.202, 1.501, 23.472], [7.611, 8.472, 19.632], [0.171, 1.504, 22.081], [2.699, 4.996, 21.883], [1.284, 6.75, 22.364], [6.729, 5.018, 18.214], [6.857, 1.771, 18.195], [0.169, 5.0, 22.078], [5.628, 5.254, 11.762], [4.059, 4.495, 13.815], [2.312, 8.271, 16.708], [0.025, 3.71, 14.998], [5.36, 0.459, 11.042], [3.145, 1.387, 14.613], [1.821, 1.184, 13.347], [8.765, 3.106, 15.285], [0.608, 8.917, 11.546], [1.538, 7.681, 14.774], [4.506, 5.058, 17.567], [10.412, 7.299, 12.39], [4.253, 7.67, 16.87], [5.636, 8.292, 18.892], [6.208, 6.414, 15.767], [9.229, 1.917, 17.68], [9.628, 9.911, 11.706], [9.215, 3.056, 19.942], [7.826, 1.999, 16.445], [5.729, 6.721, 17.348], [2.707, 5.966, 15.914], [0.494, 2.053, 14.094], [10.453, 6.885, 14.454], [5.669, 0.981, 13.798], [2.75, 5.184, 19.961], [0.531, 7.936, 17.443]]}, "structure_after_r2SCAN": {"cell_angstrom": [10.5, 10.5, 29.0], "elements": "O O O O O Si Si Si Si O Si Si O O O O O O O O Si Si O O Si Si O O O O Si O O Si Si O O Si O O Si Si Si Si O Si O O O O O O Si Si O O O Si O O O O O Si O O O O O Si O O Hf O Hf Hf Hf Hf O O O O O O O O O O O Hf O O O O O O O O O O O O O O Hf Hf Hf O O O O O Hf Hf Hf O O O O O Hf Hf Hf Hf Hf Hf O Hf O Hf Hf O O O O O Hf Hf O O Hf O O O O O Ti Ti O O Ti O Ti O O O O O O O O O Mo Mo O O Ti O Ti O", "tags": "01101001111001001110010101100011110000111111101110000111000000000011100122111121112121122122212112121221121221212121121212212222112211112122211211111111111111111111111111", "positions_angstrom": [[1.5, 6.109, 8.438], [9.594, 7.594, 15.456], [1.808, 9.864, 12.449], [9.453, 1.032, 5.111], [3.206, 7.114, 12.28], [4.208, 8.184, 6.116], [9.647, 2.476, 5.906], [9.467, 6.326, 11.528], [4.0, 7.648, 10.988], [3.704, 9.15, 10.358], [7.524, 4.357, 9.37], [3.072, 6.487, 8.304], [7.533, 4.379, 7.807], [9.661, 4.785, 12.016], [8.498, 3.562, 5.492], [2.8, 2.696, 7.43], [2.251, 1.624, 9.709], [1.131, 3.84, 10.532], [5.62, 7.685, 11.272], [9.347, 2.106, 7.469], [7.524, 4.675, 6.221], [10.083, 3.609, 10.961], [7.769, 8.031, 7.55], [3.812, 3.722, 10.524], [6.704, 9.218, 7.58], [0.281, 7.12, 8.82], [7.988, 6.796, 11.989], [3.265, 4.152, 5.346], [8.193, 6.123, 5.836], [9.105, 8.671, 5.31], [2.433, 2.888, 10.724], [5.592, 2.692, 12.314], [9.066, 0.616, 9.609], [6.138, 1.113, 12.278], [9.963, 10.041, 5.622], [0.976, 9.902, 5.103], [5.645, 8.907, 6.394], [2.952, 1.328, 8.295], [7.699, 1.03, 11.913], [2.585, 2.244, 12.175], [6.604, 6.429, 11.224], [3.261, 4.497, 16.965], [9.102, 0.797, 11.205], [5.31, 3.778, 11.138], [9.784, 6.434, 9.936], [2.338, 2.895, 5.873], [10.008, 2.102, 11.532], [3.706, 6.615, 9.775], [7.143, 5.88, 9.794], [3.351, 7.867, 7.469], [0.69, 3.065, 5.741], [9.98, 10.101, 7.244], [4.397, 5.188, 5.984], [4.851, 10.146, 9.735], [5.938, 9.197, 9.007], [6.296, 2.587, 16.112], [5.934, 4.643, 5.781], [2.359, 10.478, 5.718], [3.961, 5.355, 7.552], [3.424, 9.337, 5.296], [2.252, 0.192, 7.35], [2.692, 1.472, 5.123], [4.458, 0.77, 8.558], [8.807, 7.499, 6.443], [10.143, 7.243, 7.306], [4.354, 6.725, 5.369], [0.822, 8.398, 9.709], [8.964, 3.767, 9.81], [6.356, 3.402, 9.955], [9.003, 0.622, 8.026], [7.481, 0.161, 7.596], [1.043, 2.818, 16.43], [4.232, 4.594, 23.489], [5.382, 2.843, 23.914], [4.33, 8.2, 20.046], [8.445, 0.848, 19.702], [4.908, 2.564, 14.602], [2.958, 5.775, 13.906], [10.632, 2.852, 23.918], [1.609, 1.19, 18.338], [7.334, 6.255, 20.357], [4.174, 3.08, 19.791], [2.94, 2.85, 23.865], [2.22, 4.381, 18.212], [5.703, 4.594, 22.1], [4.349, 10.12, 20.141], [1.679, 2.885, 20.279], [5.702, 8.095, 22.098], [10.629, 9.851, 23.913], [2.716, 1.169, 16.707], [8.187, 9.85, 23.864], [8.229, 8.099, 21.906], [5.703, 1.097, 22.095], [7.098, 9.902, 20.309], [2.938, 9.847, 23.861], [1.656, 9.855, 20.308], [2.916, 8.123, 18.637], [2.982, 1.102, 21.906], [2.672, 9.639, 16.366], [2.98, 8.101, 21.901], [3.594, 3.089, 16.212], [5.38, 9.846, 23.91], [5.377, 6.344, 23.913], [10.29, 5.25, 15.691], [9.699, 6.474, 17.288], [1.568, 9.852, 22.388], [3.073, 1.099, 19.821], [8.231, 4.598, 21.908], [10.628, 6.348, 23.914], [4.292, 6.024, 20.079], [8.186, 6.352, 23.864], [9.445, 9.642, 19.356], [6.821, 2.846, 22.388], [0.474, 2.961, 18.61], [1.571, 2.852, 22.39], [4.198, 1.293, 17.964], [1.292, 4.8, 13.777], [8.232, 1.102, 21.907], [9.681, 7.07, 19.322], [8.19, 2.85, 23.865], [8.266, 4.495, 19.79], [4.23, 8.095, 23.486], [9.48, 8.099, 23.492], [0.929, 8.116, 19.52], [6.817, 6.346, 22.389], [9.484, 4.598, 23.492], [2.936, 6.351, 23.857], [4.236, 1.096, 23.489], [9.77, 4.648, 18.311], [5.699, 2.933, 18.481], [6.819, 9.847, 22.388], [0.452, 8.101, 22.102], [1.668, 6.341, 20.292], [6.903, 2.965, 20.189], [7.81, 7.152, 17.637], [8.037, 0.255, 15.671], [9.484, 1.101, 23.493], [7.903, 8.106, 19.651], [0.454, 1.105, 22.102], [2.981, 4.596, 21.904], [1.566, 6.35, 22.385], [6.965, 4.627, 18.215], [7.094, 1.396, 18.182], [0.452, 4.6, 22.1], [5.731, 5.19, 11.797], [4.278, 4.324, 13.94], [2.684, 7.921, 16.769], [0.233, 3.477, 15.017], [5.378, 0.44, 11.031], [3.289, 1.215, 14.625], [1.998, 1.023, 13.348], [8.973, 2.901, 15.325], [0.692, 8.862, 11.538], [1.778, 7.417, 14.742], [4.709, 4.815, 17.658], [10.508, 7.255, 12.403], [4.606, 7.344, 16.771], [5.919, 7.866, 18.894], [6.546, 5.975, 15.785], [9.474, 1.606, 17.634], [9.76, 9.912, 11.712], [9.471, 2.679, 19.95], [8.068, 1.73, 16.448], [6.039, 6.354, 17.339], [2.871, 5.692, 15.984], [0.621, 1.836, 14.024], [10.659, 6.698, 14.459], [5.78, 0.833, 13.792], [3.118, 4.77, 20.001], [0.903, 7.561, 17.479]]}, "run_times": ["melt and quench of 2 cells with the learned potential PET-MAD, 64 runs (170 atoms): 2,052 to 5,872 s each on 4 vCPUs (AMD EPYC, Intel Xeon).", "r²SCAN relaxation, 127 runs (170 atoms): 117 to 719 s each on 16 vCPUs (AMD EPYC, Intel Xeon).", "HSE06 single point, 4 runs (170 atoms): 478 to 1,026 s each on 16 vCPUs (AMD EPYC, Intel Xeon)."]}